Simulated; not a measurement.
{"material": "amorphous SiO₂/largely crystalline HfO₂ with an oxide layer of 50% Ge and 50% In", "family": "dipole layers between amorphous silica and largely crystalline hafnia", "design": {"dopant": "In", "codopant": "Ge", "share": 50}, "added_cations_1e14_per_cm2": {"Ge": 3.63, "In": 3.63}, "method": "Learned potentials made this structure. NEP89 quenched the two films, and PET-MAD relaxed them, and then, with every mass set to 25 u, melted the middle of the stack at 5000 K, held it at 3200 K for 4.5 ps, cooled it to 1400 K in 9 ps and then to 100 K, and relaxed it. r²SCAN at 500 eV (PAW, Γ point, dipole correction) then relaxed it for up to 12 steps, towards 0.12 eV/Å. Atoms tagged 0 stayed where the potentials put them, and those tagged 2 moved as one body. The undoped stacks' and crystalline oxides' values were calculated beforehand in the DFT code, with the same PAW files. A threshold shift is the vacuum step of a blank, which is the same stack with a layer of HfO₂, less this stack's.", "check_against_measurements": "This method missed its check: for six elements, differences between mean shifts were 0.32 V off, where 0.25 was allowed and predicting no change gives 0.44. That supports a large change's direction, and not its size. The other quantities are unchecked. No measured shift was compared for Ge. No measured shift was compared for In.", "limits": "There is no silicon channel, gate metal or fixed charge, and the layer was put at the interface by hand. The potentials have no explicit long-range electrostatics. PET-MAD's energies favour large dipoles more than r²SCAN's do, so it probably exaggerates differences between layers. The slab's free faces can set its gap. The melt's height is fixed by an assumed volume for each oxide, which the added thickness mostly repeats.", "note": "This is one small glass. Its step scatters from glass to glass by 0.6 to 1.2 V, depending on the layer, so only the mean of many is a prediction. A state's shares are as the DFT code divides it among the atoms, and another division would give other shares.", "zero_of_the_shifts": "The blank only adds HfO₂ to HfO₂, which should shift nothing, yet its vacuum step lies 0.26 ± 0.05 V from that of the stack with no layer, for an unknown cause. So the zero of these shifts is unsure by about that much, and those from the blank were mostly more negative than the measured ones. This layer's mean shift is negative from the blank and positive from the stack with no layer, so the calculation doesn't show which way it moves a threshold.", "threshold_shift_of_all_cells_V": {"mean": -0.031, "standard_error": 0.067, "cells": 126, "mean_from_the_stack_with_no_layer": 0.234}, "r2SCAN": {"vacuum_step_hafnia_less_silica_eV": -0.75, "slab_gap_eV": 3.071, "highest_filled_state_shares": {"Si": 0.0, "O": 0.95, "Hf": 0.03, "In": 0.02, "Ge": 0.0}, "lowest_empty_state_shares": {"Si": 0.03, "O": 0.58, "Hf": 0.05, "In": 0.25, "Ge": 0.1}, "threshold_shift_V": -0.723, "largest_force_left_eV_per_angstrom": 0.089, "dopants": {"Ge": {"effective_coordination_number": 3.95, "oxygen_bond_angstrom": 1.767, "share_of_its_oxygens_on_Si": 0.14, "share_of_its_oxygens_on_Hf": 0.5}, "In": {"effective_coordination_number": 4.19, "oxygen_bond_angstrom": 2.097, "share_of_its_oxygens_on_Si": 0.13, "share_of_its_oxygens_on_Hf": 0.6}}, "Si_O_Si_bridges": 46, "oxygens_on_one_Si": 4, "O_O_bonds": 0}, "structure_from_the_learned_potentials": {"cell_angstrom": [10.5, 10.5, 29.0], "elements": "Si Si O O O O O Si O O Si O O O Si O O O Si O O Si Si O O O O Si O O O O Si O Si O Si O Si O O O O O Si O Si Si Si O O Si Si O O O O O O Si O O O O O Si O Si Si O Si O O O O Hf O Hf Hf Hf O O O O O O Hf Hf Hf O O O Hf Hf Hf O O O O O Hf O O O O Hf Hf O O Hf O Hf O O O Hf Hf O O O Hf Hf O O Hf O Hf Hf O Hf O Hf O O O O O O O O O O O O O O In O Ge O O In O O O O In O Ge Ge O Ge In O O O", "tags": "0001110101000000110010010001101100011110110111111000000001011011000101102221221221121121121221121121222211112222121212121211112221221111111122221111111111111111111111", "positions_angstrom": [[7.484, 8.54, 6.186], [7.099, 0.85, 6.174], [1.597, 6.34, 5.843], [5.418, 0.22, 11.85], [5.527, 3.856, 12.601], [5.828, 1.934, 15.553], [4.735, 9.194, 8.852], [1.914, 8.873, 11.611], [6.748, 2.186, 5.308], [0.318, 0.711, 10.923], [2.865, 2.581, 6.311], [6.34, 3.605, 7.418], [8.898, 7.745, 6.232], [1.711, 3.65, 5.874], [1.023, 4.974, 6.485], [5.766, 0.5, 7.074], [2.972, 4.87, 12.328], [7.899, 2.657, 13.607], [5.43, 6.338, 5.949], [4.28, 2.982, 5.671], [7.051, 2.167, 11.224], [6.027, 9.98, 8.324], [9.657, 0.68, 8.004], [7.982, 4.604, 11.972], [5.428, 6.012, 7.564], [2.886, 7.628, 7.8], [1.308, 4.886, 8.087], [4.032, 3.68, 11.932], [1.419, 6.056, 10.43], [9.919, 5.189, 6.293], [6.686, 0.268, 9.538], [8.45, 6.961, 11.066], [6.574, 5.019, 8.201], [10.076, 2.051, 8.799], [5.82, 3.424, 5.878], [1.62, 2.892, 10.134], [6.852, 0.57, 11.095], [3.589, 2.17, 12.456], [1.785, 5.99, 12.031], [6.456, 7.503, 5.52], [3.565, 1.074, 10.107], [9.612, 4.935, 9.809], [7.07, 8.876, 7.734], [2.332, 7.521, 12.402], [7.072, 3.33, 12.361], [6.826, 4.995, 9.8], [8.231, 5.439, 10.597], [3.847, 0.742, 11.689], [9.734, 10.027, 10.758], [3.097, 2.569, 7.91], [2.08, 8.963, 5.714], [1.762, 10.338, 6.545], [2.645, 7.499, 6.196], [8.332, 1.097, 7.194], [2.472, 10.2, 7.988], [7.482, 9.965, 5.374], [10.321, 6.966, 8.244], [2.401, 8.727, 10.103], [4.007, 6.961, 5.506], [0.431, 5.729, 9.194], [2.12, 9.524, 16.253], [2.395, 1.121, 5.79], [9.482, 9.984, 9.145], [4.077, 3.599, 10.286], [0.201, 0.15, 6.874], [9.241, 6.435, 7.123], [7.943, 5.784, 7.814], [0.174, 2.237, 10.394], [3.154, 8.936, 8.722], [0.184, 8.874, 11.557], [3.084, 2.537, 9.519], [5.884, 4.93, 5.222], [5.628, 4.19, 21.762], [5.63, 7.691, 21.755], [8.155, 0.697, 21.956], [0.161, 7.54, 19.667], [8.152, 7.695, 21.953], [4.371, 0.691, 23.339], [5.291, 0.712, 19.644], [9.621, 4.193, 23.351], [2.901, 7.688, 21.946], [1.628, 2.664, 16.347], [6.811, 9.459, 20.041], [0.381, 0.704, 21.758], [1.545, 2.292, 20.091], [1.552, 6.006, 20.135], [4.373, 4.189, 23.345], [8.145, 2.46, 18.511], [2.729, 9.515, 18.393], [5.661, 2.443, 23.719], [6.729, 3.839, 18.001], [0.377, 4.191, 21.768], [9.621, 7.694, 23.34], [5.122, 7.549, 16.331], [0.117, 4.302, 19.68], [3.222, 2.437, 23.774], [1.524, 9.51, 20.064], [9.496, 2.552, 19.974], [0.413, 9.446, 23.702], [1.333, 0.71, 18.077], [1.79, 9.442, 22.235], [0.379, 7.69, 21.757], [2.905, 0.694, 21.949], [3.222, 9.439, 23.76], [10.09, 3.836, 14.712], [0.092, 0.669, 19.675], [5.483, 4.275, 19.59], [6.822, 2.34, 20.092], [8.472, 5.949, 23.773], [9.625, 0.695, 23.343], [5.632, 0.701, 21.76], [1.785, 2.441, 22.248], [0.945, 5.59, 16.455], [5.661, 9.442, 23.707], [4.026, 7.859, 18.059], [7.037, 5.943, 22.244], [2.719, 2.44, 18.394], [8.153, 4.194, 21.965], [4.014, 4.053, 17.632], [3.223, 5.944, 23.771], [5.459, 7.675, 19.631], [7.04, 9.446, 22.243], [9.114, 0.728, 18.181], [4.218, 5.875, 19.489], [8.023, 9.445, 18.297], [10.371, 8.448, 14.615], [4.37, 7.688, 23.334], [1.785, 5.938, 22.247], [8.474, 9.444, 23.771], [2.748, 5.914, 18.049], [0.412, 5.946, 23.719], [7.037, 2.445, 22.25], [9.238, 8.231, 17.122], [9.546, 5.941, 19.486], [5.228, 9.492, 15.707], [7.868, 10.079, 16.004], [6.634, 5.956, 20.139], [5.865, 5.827, 15.807], [9.51, 9.252, 19.672], [3.259, 6.686, 16.091], [8.473, 2.444, 23.778], [5.661, 5.942, 23.711], [0.413, 2.441, 23.722], [2.902, 4.19, 21.962], [10.065, 2.9, 11.79], [4.276, 2.539, 19.782], [1.068, 0.706, 15.795], [1.469, 7.668, 18.097], [6.198, 0.357, 16.142], [1.665, 4.22, 18.432], [7.897, 7.681, 14.273], [5.598, 3.886, 16.228], [3.876, 0.718, 18.055], [2.753, 10.14, 12.233], [9.695, 3.613, 17.625], [6.575, 0.644, 17.934], [9.409, 7.212, 12.881], [10.352, 1.097, 14.189], [9.691, 2.584, 13.541], [0.362, 3.957, 16.288], [8.276, 10.285, 11.513], [8.776, 8.572, 15.46], [1.345, 7.586, 15.829], [4.251, 9.477, 19.886], [0.46, 5.85, 12.92], [6.519, 7.993, 17.872]]}, "structure_after_r2SCAN": {"cell_angstrom": [10.5, 10.5, 29.0], "elements": "Si Si O O O O O Si O O Si O O O Si O O O Si O O Si Si O O O O Si O O O O Si O Si O Si O Si O O O O O Si O Si Si Si O O Si Si O O O O O O Si O O O O O Si O Si Si O Si O O O O Hf O Hf Hf Hf O O O O O O Hf Hf Hf O O O Hf Hf Hf O O O O O Hf O O O O Hf Hf O O Hf O Hf O O O Hf Hf O O O Hf Hf O O Hf O Hf Hf O Hf O Hf O O O O O O O O O O O O O O In O Ge O O In O O O O In O Ge Ge O Ge In O O O", "tags": "0001110101000000110010010001101100011110110111111000000001011011000101102221221221121121121221121121222211112222121212121211112221221111111122221111111111111111111111", "positions_angstrom": [[7.484, 8.54, 6.186], [7.099, 0.85, 6.174], [1.597, 6.34, 5.843], [5.438, 0.283, 11.845], [5.513, 3.936, 12.565], [5.644, 1.829, 14.946], [4.735, 9.194, 8.852], [1.906, 8.936, 11.596], [6.748, 2.186, 5.308], [0.406, 0.722, 10.858], [2.865, 2.581, 6.311], [6.34, 3.605, 7.418], [8.898, 7.745, 6.232], [1.711, 3.65, 5.874], [1.023, 4.974, 6.485], [5.766, 0.5, 7.074], [2.989, 4.938, 12.281], [7.821, 2.641, 13.479], [5.43, 6.338, 5.949], [4.28, 2.982, 5.671], [6.979, 2.263, 11.097], [6.027, 9.98, 8.324], [9.657, 0.68, 8.004], [7.982, 4.671, 11.932], [5.428, 6.012, 7.564], [2.886, 7.628, 7.8], [1.308, 4.886, 8.087], [4.027, 3.738, 11.89], [1.431, 6.11, 10.398], [9.919, 5.189, 6.293], [6.688, 0.276, 9.525], [8.438, 6.978, 10.85], [6.574, 5.019, 8.201], [10.076, 2.051, 8.799], [5.82, 3.424, 5.878], [1.643, 2.924, 10.123], [6.855, 0.647, 11.064], [3.585, 2.235, 12.421], [1.807, 6.046, 11.99], [6.456, 7.503, 5.52], [3.591, 1.105, 10.1], [9.633, 4.915, 9.772], [7.07, 8.876, 7.734], [2.318, 7.587, 12.419], [7.04, 3.394, 12.266], [6.814, 4.948, 9.783], [8.232, 5.427, 10.506], [3.868, 0.791, 11.687], [9.758, 10.088, 10.747], [3.097, 2.569, 7.91], [2.08, 8.963, 5.714], [1.762, 10.338, 6.545], [2.645, 7.499, 6.196], [8.332, 1.097, 7.194], [2.472, 10.2, 7.988], [7.482, 9.965, 5.374], [10.321, 6.966, 8.244], [2.45, 8.726, 10.118], [4.007, 6.961, 5.506], [0.437, 5.737, 9.183], [2.179, 9.447, 15.58], [2.395, 1.121, 5.79], [9.475, 10.001, 9.142], [4.089, 3.645, 10.25], [0.201, 0.15, 6.874], [9.241, 6.435, 7.123], [7.943, 5.784, 7.814], [0.204, 2.239, 10.322], [3.154, 8.936, 8.722], [0.198, 8.904, 11.474], [3.104, 2.559, 9.513], [5.884, 4.93, 5.222], [5.558, 4.141, 21.094], [5.561, 7.642, 21.088], [8.086, 0.648, 21.289], [0.071, 7.529, 18.972], [8.083, 7.646, 21.286], [4.302, 0.641, 22.672], [5.202, 0.665, 19.008], [9.552, 4.144, 22.684], [2.832, 7.638, 21.279], [1.672, 2.616, 15.728], [6.717, 9.423, 19.423], [0.311, 0.654, 21.09], [1.49, 2.237, 19.421], [1.476, 5.975, 19.437], [4.303, 4.139, 22.677], [8.099, 2.435, 17.893], [2.688, 9.426, 17.746], [5.592, 2.393, 23.052], [6.674, 3.772, 17.324], [0.308, 4.142, 21.101], [9.552, 7.645, 22.672], [5.126, 7.474, 15.669], [0.041, 4.279, 19.034], [3.152, 2.387, 23.106], [1.464, 9.459, 19.402], [9.426, 2.522, 19.369], [0.344, 9.396, 23.035], [1.261, 0.624, 17.416], [1.72, 9.392, 21.567], [0.31, 7.64, 21.09], [2.836, 0.645, 21.281], [3.153, 9.389, 23.093], [10.095, 3.837, 14.289], [0.03, 0.631, 19.036], [5.429, 4.223, 18.921], [6.753, 2.3, 19.436], [8.402, 5.9, 23.105], [9.555, 0.646, 22.675], [5.563, 0.652, 21.092], [1.716, 2.392, 21.58], [0.957, 5.59, 15.892], [5.592, 9.393, 23.039], [3.983, 7.768, 17.395], [6.968, 5.894, 21.577], [2.692, 2.392, 17.756], [8.084, 4.145, 21.298], [3.97, 4.016, 17.012], [3.154, 5.894, 23.103], [5.387, 7.593, 18.974], [6.971, 9.396, 21.576], [9.04, 0.7, 17.578], [4.156, 5.818, 18.86], [7.934, 9.445, 17.768], [10.26, 8.462, 14.201], [4.301, 7.639, 22.667], [1.716, 5.889, 21.58], [8.405, 9.395, 23.104], [2.685, 5.88, 17.407], [0.342, 5.896, 23.051], [6.968, 2.396, 21.582], [9.186, 8.184, 16.729], [9.472, 5.914, 18.856], [5.228, 9.405, 15.008], [7.826, 10.058, 15.473], [6.575, 5.898, 19.46], [5.847, 5.746, 15.156], [9.433, 9.26, 19.134], [3.264, 6.602, 15.425], [8.404, 2.394, 23.111], [5.592, 5.893, 23.044], [0.344, 2.391, 23.054], [2.832, 4.141, 21.294], [9.921, 2.892, 11.581], [4.216, 2.496, 19.144], [1.11, 0.636, 15.246], [1.426, 7.658, 17.43], [6.12, 0.286, 15.535], [1.586, 4.155, 17.756], [7.788, 7.551, 13.996], [5.522, 3.815, 15.568], [3.807, 0.664, 17.414], [2.756, 10.196, 12.221], [9.672, 3.581, 17.056], [6.481, 0.591, 17.315], [9.341, 7.124, 12.676], [10.207, 0.986, 13.817], [9.6, 2.522, 13.3], [0.433, 3.932, 15.826], [8.306, 10.416, 11.492], [8.698, 8.527, 15.087], [1.41, 7.52, 15.112], [4.182, 9.406, 19.22], [0.489, 5.907, 12.873], [6.461, 7.969, 17.238]]}, "run_times": ["melt and quench of 2 cells with the learned potential PET-MAD, 64 runs (166 atoms): 2,093 to 8,731 s each on 4 vCPUs (AMD EPYC, Intel Xeon).", "r²SCAN relaxation, 128 runs (166 atoms): 123 to 1,197 s each on 16 vCPUs (AMD EPYC, Intel Xeon).", "HSE06 single point, 4 runs (166 atoms): 577 to 977 s each on 16 vCPUs (AMD EPYC, Intel Xeon)."]}